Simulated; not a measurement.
{"step": "Mo(NH2)(HF)* → Mo(NH2)* + HF*", "face": "β-Mo₂N(001)", "about": "Part of a network of reactions for the thermal atomic layer deposition of Mo2N on itself. The slab was cut from the crystal at rev-vdW-DF2's lattice (a = 4.244, c = 7.987 Å), and is 10.3 Å thick, with its lowest 67% of atoms held and Mo and N outermost. In rev-vdW-DF2 it had the lowest surface energy of 12 endings with the film's own formula, of 8 low-index faces that aren't polar, each in its smallest cell. In rev-vdW-DF2's tests of this slab with Cl, CO and an adatom, a finer k-mesh than the energies' moved an energy of adsorption by up to 0.03 eV (1.3%), a wider cell (where the site was the same) by 0.01 eV (0.4%), and more held layers by 0.01 eV (0.6%), where the percentages are of those energies' mean size. In rev-vdW-DF2 3.5% of the bulk crystal's phonon modes are imaginary, down to 125i cm⁻¹, so it may distort, though this slab didn't. By that functional's static energies this ending would take up more N wherever the film is stable, so a lone fragment here binds to a face that would probably be partly covered. Vibrations are taken on a rigid slab, so by the reduced mass the stretch of a bond to one of its N, other than H's, can be a quarter or more too low. The film is taken to be this form of the crystal, though it may grow in another, or be amorphous.", "method": "Plane-wave PAW DFT in our DFT code. rev-vdW-DF2 made the structures and vibrations, from starts that learned potentials proposed, and r²SCAN+rVV10, optB88-vdW and RPBE are single points on those structures. optB88-vdW is close kin to rev-vdW-DF2, so their agreement shows little, and RPBE has no dispersion, so it binds large fragments too weakly. A star marks what is adsorbed. Each fragment is alone in its cell on a clean face, where a film that grows is crowded and rough. Energies are electronic, with no zero-point energy unless they say so. The slab is Mo72N36, with its lowest 72 atoms held, in a cell of 1.08 nm² by 27.5 Å, with a dipole correction. Its k-mesh is 2×2 shifted for structures and 3×3 shifted for energies, which are extrapolated from a Gaussian smearing of 0.2 eV. Each energy had a search for lower electronic states. rev-vdW-DF2's also tested for a magnet, and the other methods have spin only where it found one. Wavenumbers are with the slab held still, so by the reduced mass the stretch of a bond to one of its atoms is too low, by up to about half where that atom is much the lighter. Reactants and products are each at their lowest found, and apart, from runs that aren't among those timed here. Atoms count as bonded within 1.22 times the sum of their covalent radii plus 0.1 Å, and hollows of different stacking aren't told apart.", "search": "The learned potential PET-MAD began 18 scans and 40 guesses with the bonds half made, and refined the lowest, which it also tried at 24 other places. Another learned potential climbed from 32 copies of the lowest tops. DFT tried 3 of the lowest paths, and a lower one may exist. Moves between sites and conformers are taken to be faster than the step. One calculator jumped between all these structures, which is the likely cause of any warning on its trajectory's energy.", "known_errors": ["Against 15 barriers of small molecules on Ru, Rh, Ir and NiAl, derived from measurements (three are those of functionals that match molecular beams, one of them RPBE), the mean absolute error was 0.41 eV (46% of the mean size) in rev-vdW-DF2, 0.50 (55%) in r²SCAN+rVV10, 0.35 (39%) in optB88-vdW and 0.16 (18%) in RPBE. On average rev-vdW-DF2 put the 7 from the gas 0.56 eV (77%) too low, the 5 splittings on the surface 0.29 eV (31%) too low and the 3 recombinations 0.28 eV (22%) too high. In rev-vdW-DF2, 29 differences between them of over 0.2 eV (0.87 on average) were 58% off, and 86% had the right sign. So rev-vdW-DF2 missed our pass mark (0.2 eV and 25%, with differences under 50% off and 85% right in sign). RPBE met it. Trends between faces are barely tested. No measured case had a halogen, a precursor or a large ligand, or was on Mo or a silicide.", "In all 26 whole reactions that were checked against tabulated enthalpies (of metal halides, carbonyls and RuO₄), all four methods put the way from the gaseous precursor to the film too far uphill, by a mean 1.6 to 1.9 eV a molecule (47% to 57% of the mean size). Their spread doesn't show this error, and how it's shared among the steps is unknown.", "A random 162 steps were searched again on PET-MAD alone, about three times as hard and from another seed. In rev-vdW-DF2 its top was over 0.1 eV lower (about 14% of a typical barrier) in 24, and that much higher in 11. Only 10 of the lower ones were converged saddles that lead to the products, and those were at most 0.5 eV lower.", "As a test of the program alone, VASP made r²SCAN+rVV10 single points on the same structures for 1099 steps of smaller fragments without spin. Its barriers differed from our DFT code's by a mean 0.004 eV (0.6% of their mean size), and by at most 0.03."], "outcome": "On the lowest proposed path DFT couldn't converge this step's saddle, so the barrier is only an estimate, which may be too high or too low. The top is no stationary point: DFT relaxed it with its reacting coordinates held where PET-MAD's path was highest, and with springs on any other bond within the adsorbate that was about to part. ", "reaction_energy_eV": {"rev-vdW-DF2": 0.09, "r²SCAN+rVV10": 0.03, "optB88-vdW": 0.12, "RPBE": 0.27, "range": "0.24 eV, 188% of their mean size (0.09 eV without RPBE)", "signs": "too near zero to tell"}, "in_rev-vdW-DF2": {"apart": {"Mo(NH2)(HF)*": "Mo to 4 Mo; N to 1 Mo", "Mo(NH2)*": "Mo to 5 Mo and 1 N; N to 1 Mo", "HF*": "F to 1 Mo"}, "at_the_top": {"bonds_to_the_slab_Å": {"Mo1–Mo(s)": [2.49, 2.57, 2.61, 2.73, 3.39], "N4–Mo(s)": [2.17]}, "own_bonds_Å": {"F2–H3": 0.97, "Mo1–N4": 2.11, "N4–H5": 1.03, "N4–H6": 1.03}, "bader_charge_e": -0.33, "bader_charges_e": {"Mo1": 0.3, "F2": -0.75, "H3": 0.59, "N4": -1.18, "H5": 0.36, "H6": 0.36}, "work_function_eV": {"clean": 4.15, "with_it": 4.14}, "d_band_centre_of_the_bonded_atoms_when_clean_eV": -0.33, "largest_move_of_a_slab_atom_Å": 0.13, "wavenumbers_cm-1": "49i 47 74 107 112 151 176 334 472 484 518 595 672 673 1464 3045 3325 3412", "structure_Å": "Mo1 0.00 0.00 1.31; F2 1.28 3.16 2.70; H3 1.21 2.38 2.13; N4 -1.40 -1.46 1.90; H5 -1.09 -2.34 2.34; H6 -2.27 -1.16 2.35; Mo(s) -0.03 -0.08 -2.08; Mo(s) -1.56 -1.60 -0.27; Mo(s) 1.49 1.42 -0.30; Mo(s) -1.45 1.34 -0.20; Mo(s) 1.39 -1.52 -0.22"}}, "run_times": ["a search for a fragment's poses with the learned potential PET-MAD (114 atoms): 934 s on 16 vCPUs (AMD EPYC).", "a search for a step's saddles with the learned potential PET-MAD (114 atoms): 2,605 s on 16 vCPUs (Intel Xeon).", "rev-vdW-DF2 search for a saddle and its ends in our DFT code, with the learned potential PET-MAD choosing the steps, 2 runs (114 atoms): 1,484 to 3,088 s each on 16 vCPUs (AMD EPYC).", "rev-vdW-DF2 relaxation of a slab in our DFT code (108 atoms): 56 s on 16 vCPUs (AMD EPYC).", "rev-vdW-DF2 single point on a slab in our DFT code, with a search for lower electronic states, 3 runs (108 to 114 atoms): 31 to 1,487 s each on 16 vCPUs (AMD EPYC, Intel Xeon).", "r²SCAN+rVV10 single point on a slab in our DFT code, with a search for lower electronic states, 2 runs (108 to 114 atoms): 227 to 744 s each on 16 vCPUs (AMD EPYC).", "optB88-vdW single point on a slab in our DFT code, with a search for lower electronic states, 2 runs (108 to 114 atoms): 95 to 139 s each on 16 vCPUs (Intel Xeon).", "RPBE single point on a slab in our DFT code, with a search for lower electronic states, 2 runs (108 to 114 atoms): 122 to 181 s each on 16 vCPUs (Intel Xeon).", "searches for saddles and their ends with a learned potential, and not DFT (114 atoms): 27 s on one shared H100.", "rev-vdW-DF2 force constants of an adsorbate by finite differences in our DFT code (114 atoms): 1,812 s on 16 vCPUs (Intel Xeon)."]}